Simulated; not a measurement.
{"formula": "CoPd3Ge4", "space_group": "Pm", "property": "Bader charges", "method": {"name": "r²SCAN, with Bader's analysis of the density", "program": "our DFT code", "known_error": "In our tests on over 100 crystals, our DFT code's and VASP's mean charges of an element differed by 0.01 e in the median, and by about 0.3 e at most, in perchlorates, where our DFT code's match a calculation with all the electrons."}, "notes": ["Sites are numbered by element in the order of the structure's list, and are given only where an element's atoms differ by 0.05 e or more.", "A Bader charge is not an oxidation state: in a salt it's usually smaller, and in an alloy it also counts how the atoms share the space.", "Our own script averages the atoms' charges, and gives any maximum of the density on a bond between two like atoms of a non-metal or metalloid to those atoms.", "Electrons between the atoms, as in an electride, count as an atom's unless the density has a maximum there.", "The remaining notes are on the crystal's structure and ground state.", "r²SCAN puts the magnetic metals Cr, Fe and Co too low in energy beside many of their compounds, so one that has been made can seem unstable, most of all where that element is among its competing phases.", "r²SCAN can give a metal moments that are too large, or that the real one lacks, and can choose the wrong order."], "structure": {"cell": {"a": 5.633, "b": 3.511, "c": 6.212, "beta": 90.09}, "sites": [["Pd", "1a", 0, 0, 0], ["Pd", "1a", 0.5039, 0, 0.1171], ["Pd", "1b", 0.5097, 0.5, 0.5056], ["Co", "1b", 0.0068, 0.5, 0.6125], ["Ge", "1a", 0.2956, 0, 0.7189], ["Ge", "1a", 0.8313, 0, 0.4022], ["Ge", "1b", 0.181, 0.5, 0.2446], ["Ge", "1b", 0.698, 0.5, 0.8786]], "relaxed_in": "r²SCAN", "starting_structure": "a guess, made by putting other elements into a known structure and scaling its cell"}, "values": {"mean_charges_e": {"Co": -0.02, "Pd": -0.39, "Ge": 0.3}, "charges_of_unlike_sites_e": {"Pd1": -0.41, "Pd2": -0.33, "Pd3": -0.41, "Ge1": 0.3, "Ge2": 0.24, "Ge3": 0.32, "Ge4": 0.32}, "mean_basin_volumes_Å3": {"Pd": 16.9, "Co": 12.2, "Ge": 15.0}}, "ground_state": {"method": "r²SCAN", "program": "our DFT code", "energy_above_hull_meV_per_atom": 18, "magnetic_order": "antiferromagnetic"}, "run_times": {"this_property": ["Our DFT code, r²SCAN single point with Bader charges (16 atoms, 360 k-points, spin-polarised): 2.7 min on 16 vCPUs (AMD EPYC)."]}}